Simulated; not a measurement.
{"formula": "Ti4PTe5", "space_group": "C2/m", "property": "optical response and colour of a metal", "method": {"name": "r²SCAN", "program": "dft", "known_error": "In our tests on 21 metals, its reflectance near 633 nm missed the measured one by 4 percentage points in the median, but by 19 to 28 in copper, TiN and AuAl₂, and in an earlier test by 38 in VN."}, "notes": ["The spectrum is that of independent particles, without local fields or spin–orbit coupling. The free electrons' damping isn't calculated, but taken as 0.1 eV. The transitions between bands are smeared by 0.1 eV, and their lifetimes, which would smooth peaks and dips, are left out.", "A reflectance is a flat surface's at normal incidence, and the colour is that of its mirror reflection in daylight. They and ε are means over polarisations. The film is free-standing and has that mean ε, and the sunlight is AM1.5G. The sphere is far smaller than the wavelength, and a value for a range is a mean over photon energy. The dip is the lowest clear local minimum from 390 to 750 nm, and its place is only rough.", "The lowest plasmon is taken as the first energy at which ε₁ rises through zero with an ε₂ under 2, or under 5 if that zero is sharp. The strongest peak of energy loss can lie far higher. Over 8 eV ε₁ often grazes zero, so the plasmon can be many eV wide, and another zero could have counted. Its energy hasn't been tested against measurement."], "structure": {"cell": {"a": 16.902, "b": 3.699, "c": 7.767, "beta": 102.26}, "sites": [["Ti", "4i", 0.145, 0, 0.072], ["Ti", "4i", 0.498, 0, 0.2124], ["P", "2a", 0, 0, 0], ["Te", "2c", 0, 0, 0.5], ["Te", "4i", 0.3287, 0, 0.1736], ["Te", "4i", 0.3376, 0, 0.6631]], "relaxed_in": "r²SCAN", "starting_structure": "a calculated one from the Alexandria database"}, "values": {"unscreened_plasma_energy_of_free_electrons_eV": 2.12, "least_unscreened_plasma_energy_over_polarisations_eV": 1.25, "polarisation_of_plasmon_and_onset": "in the direction in which the crystal conducts best", "lowest_plasmon_eV": 18.11, "interband_onset_eV": null, "reflectance_percent": {"450 nm": 40, "550 nm": 37, "633 nm": 42, "650 nm": 44}, "permittivity_at_633_nm": {"ε1": 2.8, "ε2": 12}, "dip_in_reflectance": {"wavelength_nm": 530, "reflectance_percent": 36}, "interband_ε2": {"0.5 eV": 26, "0.75 eV": 19, "1 eV": 22, "1.25 eV": 28, "1.5 eV": 20, "2 eV": 12, "3 eV": 13, "5 eV": 7.3}, "colour_CIELAB": {"L*": 68, "a*": 5, "b*": -2, "C*": 6}, "sunlight_absorbed_by_an_opaque_piece_percent": 53, "daylight_through_a_10_nm_film_percent": 38, "width_of_hyperbolic_range_eV": 0.0, "absorption_of_a_small_sphere_in_water_um2_per_um3": {"400 to 700 nm": 15, "700 to 1350 nm": 5.8}, "mean_interband_ε2_from_800_to_2500_nm": 23}, "ground_state": {"method": "r²SCAN", "program": "dft", "energy_above_hull_meV_per_atom": 50, "magnetic_order": "none"}, "notes_on_the_results": {"notes": ["The free electrons' plasma energy is 2.12 eV (3.1 along b, 1.5 at 7° from a and 1.2 nearly perpendicular to the ab plane). The plasmon is given for light polarised in the direction in which the crystal conducts best. That polarisation's ε₁ first rises through zero at 0.87 eV, but with an ε₂ of 21 that is too damped to count as a plasmon. The lowest zero that is sharp, or has little loss, is the plasmon at 18.11 eV.", "Up to 8 eV, the mean ε₂ of the transitions between bands has local peaks of 28 at 1.2 eV and 13 at 3.1 eV. For light polarised in the direction in which the crystal conducts best, the ε₂ of the transitions between bands is already over 1 at 0.3 eV, the lowest energy that is looked at, so no onset is given. A clear window, in which it stays under 1 just above the plasmon, is looked for only where the plasmon lies under 5 eV.", "At 633 nm, depending on the polarisation, the reflectance runs from 41 to 44%, a contrast of 2 points by the unrounded values.", "The absorption of a small sphere of it in water has no strong, clear peak between 0.5 and 5 eV, but rises to 64 μm² per μm³ by 5 eV. The sphere's plasmon needs ε₁ near −3.5 and a small ε₂.", "From 3.89 eV to 5.19 eV, ε₁ is negative for one polarisation and positive for another, and that is the widest of several such stretches. But to count as hyperbolic it has to be larger in size than ε₂ in both, and no such range is 0.05 eV wide. Within that stretch it comes nearest at 4.25 eV, where ε is −1.3 + 8.9i along c and 1.2 + 8.2i perpendicular to the bc plane."]}, "run_times": {"this_property": ["r²SCAN single point with independent-particle optics (10 atoms, 288 k-points, 144-point k-mesh for the optics, 154 bands, k·p interpolation between the k-points): 31 s on 16 vCPUs (AMD EPYC)."]}}